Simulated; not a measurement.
{"material": "amorphous SiO₂/largely crystalline HfO₂ with an oxide layer of 75% Dy and 25% Ca", "family": "dipole layers between amorphous silica and largely crystalline hafnia", "design": {"dopant": "Ca", "codopant": "Dy", "share": 75}, "added_cations_1e14_per_cm2": {"Ca": 1.81, "Dy": 5.44}, "method": "Learned potentials made this structure. NEP89 quenched the two films, and PET-MAD relaxed them, and then, with every mass set to 25 u, melted the middle of the stack at 5000 K, held it at 3200 K for 4.5 ps, cooled it to 1400 K in 9 ps and then to 100 K, and relaxed it. r²SCAN in our DFT code at 500 eV (PAW, Γ point, dipole correction) then relaxed it for up to 12 steps, towards 0.12 eV/Å. Atoms tagged 0 stayed where the potentials put them, and those tagged 2 moved as one body. The undoped stacks' and crystalline oxides' values were calculated beforehand in our DFT code, with the same PAW files. A threshold shift is the vacuum step of a blank, which is the same stack with a layer of HfO₂, less this stack's. The learned potential is poor for open 4f shells, so it melted Y in place of Dy, and only the DFT relaxation tells the two apart. There Dy is trivalent, with its 4f electrons held in the core, so their levels are left out of the gap.", "check_against_measurements": "This method missed its check: for six elements, differences between mean shifts were 0.32 V off, where 0.25 was allowed and predicting no change gives 0.44. That supports a large change's direction, and not its size. The other quantities are unchecked. No measured shift was compared for Ca. Measured with Dy alone, in other stacks: about −0.25 V from a 1 nm cap, of which an unknown share reached the interface (Van Elshocht et al., Journal of Vacuum Science and Technology B 27, 209, 2009).", "limits": "There is no silicon channel, gate metal or fixed charge, and the layer was put at the interface by hand. The potentials have no explicit long-range electrostatics. PET-MAD's energies favour large dipoles more than r²SCAN's do, so it probably exaggerates differences between layers. The slab's free faces can set its gap. The melt's height is fixed by an assumed volume for each oxide, which the added thickness mostly repeats.", "note": "This is one small glass. Its step scatters from glass to glass by 0.6 to 1.2 V, depending on the layer, so only the mean of many is a prediction. A state's shares are as our DFT code divides it among the atoms, and another division would give other shares.", "caution": "Some of these results are doubtful; see the notes after them.", "zero_of_the_shifts": "The blank only adds HfO₂ to HfO₂, which should shift nothing, yet its vacuum step lies 0.26 ± 0.05 V from that of the stack with no layer, for an unknown cause. So the zero of these shifts is unsure by about that much, and those from the blank were mostly more negative than the measured ones.", "threshold_shift_of_all_cells_V": {"mean": -0.595, "standard_error": 0.078, "cells": 128, "mean_from_the_stack_with_no_layer": -0.33}, "r2SCAN": {"vacuum_step_hafnia_less_silica_eV": -1.593, "slab_gap_eV": 3.54, "highest_filled_state_shares": {"O": 0.94, "Si": 0.03, "Hf": 0.0, "Dy": 0.0, "Ca": 0.02}, "lowest_empty_state_shares": {"O": 0.47, "Si": 0.01, "Hf": 0.48, "Dy": 0.03, "Ca": 0.0}, "threshold_shift_V": -0.082, "largest_force_left_eV_per_angstrom": 0.085, "dopants": {"Ca": {"effective_coordination_number": 4.03, "oxygen_bond_angstrom": 2.325, "share_of_its_oxygens_on_Si": 0.8, "share_of_its_oxygens_on_Hf": 0.3}, "Dy": {"effective_coordination_number": 5.63, "oxygen_bond_angstrom": 2.274, "share_of_its_oxygens_on_Si": 0.53, "share_of_its_oxygens_on_Hf": 0.63}}, "Si_O_Si_bridges": 37, "oxygens_on_one_Si": 22, "O_O_bonds": 0}, "structure_from_the_learned_potentials": {"cell_angstrom": [10.5, 10.5, 29.0], "elements": "O O O Si O O O Si Si Si O O O O Si O O O O O O O O O O Si Si O O O Si Si O Si O O Si O O O Si Si Si O Si O O Si O O O O O O O O Si O Si O O Si Si O Si O Si Si O Si O O O Hf O O Hf O O Hf O O O Hf O O Hf Hf Hf O O Hf Hf O O O Hf Hf O O O O O O O Hf O Hf Hf Hf O O O O O O O Hf O O Hf O O Hf O Hf O O O Hf Hf O Hf O O O O O O O O Hf Hf O Dy Dy O O Ca Dy O O O Ca O O O Dy O O Dy O Dy", "tags": "1001110110101101100000101001101011100010000010100111001000101100001101112212211111121222211122112122221221111212122211112211211111112121122221211111111111111111111", "positions_angstrom": [[9.298, 9.618, 11.77], [8.244, 7.063, 5.11], [1.873, 1.411, 6.93], [7.247, 7.352, 16.375], [9.707, 5.776, 11.324], [2.364, 6.334, 10.101], [1.326, 9.439, 7.199], [8.052, 6.073, 11.01], [9.853, 2.618, 9.608], [7.905, 9.722, 8.406], [4.09, 5.952, 12.089], [9.821, 8.393, 6.388], [7.758, 7.599, 11.519], [1.724, 4.104, 14.7], [4.308, 3.884, 6.319], [1.711, 0.513, 11.925], [5.853, 3.135, 9.926], [9.495, 9.501, 8.735], [7.973, 9.884, 5.195], [5.726, 4.216, 5.595], [7.394, 2.097, 5.463], [3.8, 10.243, 7.424], [1.574, 5.059, 12.112], [7.485, 3.846, 7.512], [7.68, 6.01, 9.429], [7.238, 3.66, 5.899], [0.405, 1.994, 6.679], [0.579, 3.311, 10.489], [7.333, 5.076, 12.06], [1.698, 5.361, 7.666], [5.334, 0.083, 12.906], [2.68, 9.256, 8.046], [3.406, 3.972, 10.402], [2.718, 9.942, 11.231], [9.08, 1.672, 10.649], [7.784, 0.582, 7.525], [1.443, 4.853, 6.135], [3.001, 4.612, 5.624], [0.501, 8.816, 16.812], [8.394, 4.509, 5.12], [8.338, 4.94, 8.37], [3.43, 1.327, 7.319], [1.965, 6.646, 8.605], [0.536, 7.417, 8.662], [7.802, 9.252, 11.346], [4.382, 4.26, 7.923], [9.005, 3.986, 9.457], [0.031, 8.687, 7.791], [7.431, 8.528, 7.367], [2.509, 9.688, 9.634], [4.228, 10.451, 11.704], [5.528, 1.639, 13.388], [0.649, 3.451, 6.042], [0.347, 5.81, 5.332], [7.224, 9.653, 9.856], [4.195, 2.248, 6.232], [9.213, 5.822, 5.647], [9.158, 5.789, 7.274], [2.959, 5.292, 11.202], [9.852, 1.128, 5.799], [4.837, 9.644, 14.169], [1.832, 2.639, 15.34], [8.248, 0.815, 5.971], [3.086, 7.684, 7.986], [8.273, 8.459, 5.952], [10.147, 2.132, 8.074], [1.889, 9.523, 17.372], [4.427, 3.327, 9.294], [3.798, 1.894, 8.791], [0.161, 4.382, 11.669], [2.422, 8.614, 12.126], [6.747, 10.0, 12.344], [9.173, 0.947, 21.614], [5.249, 9.784, 22.315], [9.951, 5.196, 19.225], [3.975, 2.641, 23.512], [5.448, 6.104, 22.002], [8.191, 7.151, 17.734], [9.582, 7.772, 21.067], [1.302, 4.32, 18.586], [10.189, 6.394, 14.281], [1.54, 2.978, 16.966], [0.894, 5.873, 17.17], [2.869, 7.667, 23.258], [8.084, 1.601, 19.204], [1.081, 4.317, 21.819], [5.342, 2.571, 21.972], [7.802, 0.904, 23.15], [0.411, 6.313, 21.802], [1.047, 1.448, 14.613], [2.885, 3.056, 19.181], [6.3, 0.594, 19.432], [2.628, 4.32, 23.121], [3.43, 9.622, 23.707], [8.897, 3.709, 21.314], [7.251, 6.938, 20.907], [0.01, 2.515, 22.079], [3.285, 1.845, 17.734], [6.048, 8.052, 22.804], [6.897, 5.892, 23.499], [3.835, 4.224, 21.476], [6.363, 4.29, 21.595], [0.327, 9.296, 13.991], [8.763, 9.425, 23.112], [1.174, 8.262, 22.349], [5.299, 2.87, 15.159], [10.216, 9.789, 19.562], [3.216, 7.109, 19.613], [9.52, 9.641, 15.4], [8.024, 7.526, 22.673], [5.741, 9.253, 20.327], [9.171, 2.574, 23.632], [8.846, 0.785, 14.419], [1.498, 2.65, 23.684], [1.599, 6.075, 23.563], [1.153, 0.658, 22.144], [0.228, 2.654, 19.697], [8.508, 3.771, 19.244], [6.446, 1.291, 16.223], [3.051, 9.721, 16.271], [10.26, 9.754, 21.55], [3.902, 7.694, 21.6], [7.382, 3.39, 14.86], [1.341, 5.964, 15.227], [6.186, 10.461, 23.89], [4.869, 4.219, 19.056], [4.76, 3.279, 17.253], [5.443, 2.451, 19.873], [3.376, 1.998, 15.518], [10.026, 1.074, 18.676], [8.26, 1.974, 15.983], [7.017, 9.612, 18.249], [7.935, 4.218, 22.997], [1.411, 6.494, 20.056], [6.466, 0.843, 21.585], [6.831, 4.589, 18.722], [7.047, 6.32, 15.166], [6.696, 2.656, 23.48], [9.327, 5.95, 23.009], [3.852, 0.845, 21.636], [4.054, 5.932, 23.521], [6.628, 7.79, 19.17], [2.728, 1.04, 23.283], [9.417, 0.472, 16.88], [8.444, 5.075, 13.964], [5.464, 9.815, 16.449], [4.65, 0.444, 18.191], [5.125, 6.394, 19.733], [0.268, 7.802, 12.226], [2.434, 9.75, 14.104], [2.762, 7.222, 14.704], [3.145, 5.42, 18.541], [9.824, 3.568, 12.798], [7.037, 2.729, 11.548], [4.733, 4.58, 14.601], [7.726, 8.748, 15.643], [5.775, 7.62, 17.107], [10.286, 7.348, 18.593], [2.436, 8.522, 18.532], [1.592, 0.51, 17.995], [10.236, 1.058, 12.586], [9.192, 3.078, 17.407], [4.724, 6.541, 13.961]]}, "structure_after_r2SCAN": {"cell_angstrom": [10.5, 10.5, 29.0], "elements": "O O O Si O O O Si Si Si O O O O Si O O O O O O O O O O Si Si O O O Si Si O Si O O Si O O O Si Si Si O Si O O Si O O O O O O O O Si O Si O O Si Si O Si O Si Si O Si O O O Hf O O Hf O O Hf O O O Hf O O Hf Hf Hf O O Hf Hf O O O Hf Hf O O O O O O O Hf O Hf Hf Hf O O O O O O O Hf O O Hf O O Hf O Hf O O O Hf Hf O Hf O O O O O O O O Hf Hf O Dy Dy O O Ca Dy O O O Ca O O O Dy O O Dy O Dy", "tags": "1001110110101101100000101001101011100010000010100111001000101100001101112212211111121222211122112122221221111212122211112211211111112121122221211111111111111111111", "positions_angstrom": [[9.432, 9.465, 11.629], [8.244, 7.063, 5.11], [1.873, 1.411, 6.93], [7.284, 7.049, 16.162], [9.768, 5.704, 11.307], [2.337, 6.337, 10.112], [1.326, 9.439, 7.199], [8.112, 5.995, 11.006], [9.871, 2.615, 9.59], [7.905, 9.722, 8.406], [4.169, 5.937, 11.986], [9.821, 8.393, 6.388], [7.797, 7.5, 11.53], [1.782, 3.96, 14.588], [4.308, 3.884, 6.319], [1.896, 0.564, 11.869], [5.872, 3.138, 9.893], [9.495, 9.501, 8.735], [7.973, 9.884, 5.195], [5.726, 4.216, 5.595], [7.394, 2.097, 5.463], [3.8, 10.243, 7.424], [1.631, 5.039, 12.098], [7.485, 3.846, 7.512], [7.704, 6.004, 9.433], [7.238, 3.66, 5.899], [0.405, 1.994, 6.679], [0.63, 3.309, 10.406], [7.411, 4.955, 12.023], [1.698, 5.361, 7.666], [5.446, -0.04, 12.731], [2.68, 9.256, 8.046], [3.398, 3.952, 10.363], [2.852, 9.946, 11.159], [9.128, 1.634, 10.617], [7.784, 0.582, 7.525], [1.443, 4.853, 6.135], [3.001, 4.612, 5.624], [0.551, 8.4, 16.557], [8.394, 4.509, 5.12], [8.338, 4.94, 8.37], [3.43, 1.327, 7.319], [1.965, 6.646, 8.605], [0.536, 7.417, 8.662], [7.903, 9.127, 11.298], [4.382, 4.26, 7.923], [8.992, 3.963, 9.455], [0.031, 8.687, 7.791], [7.431, 8.528, 7.367], [2.479, 9.684, 9.608], [4.418, 10.379, 11.463], [5.624, 1.523, 13.171], [0.649, 3.451, 6.042], [0.347, 5.81, 5.332], [7.243, 9.584, 9.857], [4.195, 2.248, 6.232], [9.213, 5.822, 5.647], [9.158, 5.789, 7.274], [3.002, 5.276, 11.164], [9.852, 1.128, 5.799], [4.858, 9.608, 13.997], [1.881, 2.476, 15.157], [8.248, 0.815, 5.971], [3.086, 7.684, 7.986], [8.273, 8.459, 5.952], [10.147, 2.132, 8.074], [1.92, 9.13, 17.132], [4.441, 3.318, 9.278], [3.798, 1.894, 8.791], [0.24, 4.326, 11.628], [2.576, 8.665, 12.108], [6.899, 9.871, 12.333], [9.203, 0.483, 21.333], [5.279, 9.319, 22.034], [9.975, 4.811, 19.106], [4.005, 2.177, 23.232], [5.478, 5.64, 21.721], [8.249, 6.775, 17.476], [9.63, 7.318, 20.774], [1.356, 3.948, 18.455], [10.206, 6.348, 14.252], [1.618, 2.666, 16.785], [0.912, 5.5, 17.069], [2.898, 7.202, 22.978], [8.124, 1.209, 18.937], [1.111, 3.853, 21.538], [5.372, 2.107, 21.691], [7.832, 0.44, 22.869], [0.441, 5.849, 21.521], [1.008, 1.355, 14.424], [2.928, 2.609, 18.965], [6.349, 0.178, 19.161], [2.658, 3.856, 22.841], [3.459, 9.157, 23.426], [8.912, 3.229, 21.05], [7.299, 6.5, 20.624], [0.04, 2.051, 21.798], [3.3, 1.441, 17.492], [6.078, 7.588, 22.523], [6.927, 5.427, 23.219], [3.865, 3.76, 21.196], [6.393, 3.825, 21.314], [0.514, 9.2, 13.831], [8.792, 8.961, 22.832], [1.204, 7.798, 22.068], [5.394, 2.593, 14.978], [10.254, 9.346, 19.288], [3.284, 6.685, 19.316], [9.588, 9.258, 15.151], [8.054, 7.062, 22.393], [5.727, 8.809, 20.031], [9.201, 2.11, 23.351], [8.911, 0.442, 14.192], [1.528, 2.186, 23.403], [1.629, 5.611, 23.282], [1.182, 0.194, 21.863], [0.269, 2.219, 19.471], [8.544, 3.365, 18.988], [6.54, 0.954, 16.004], [3.084, 9.448, 16.062], [10.29, 9.29, 21.27], [3.932, 7.23, 21.32], [7.483, 3.113, 14.694], [1.378, 5.797, 15.159], [6.216, 9.997, 23.609], [4.925, 3.797, 18.813], [4.771, 2.874, 17.013], [5.49, 2.022, 19.606], [3.379, 1.688, 15.204], [10.064, 0.654, 18.439], [8.352, 1.624, 15.737], [7.138, 9.214, 18.034], [7.965, 3.753, 22.716], [1.516, 6.022, 19.808], [6.496, 0.378, 21.305], [6.876, 4.168, 18.414], [7.037, 6.006, 14.98], [6.726, 2.192, 23.199], [9.357, 5.486, 22.729], [3.882, 0.38, 21.355], [4.084, 5.468, 23.24], [6.67, 7.386, 18.921], [2.758, 0.576, 23.002], [9.487, 0.079, 16.625], [8.557, 4.869, 13.883], [5.525, 9.491, 16.182], [4.719, 0.066, 17.92], [5.181, 5.946, 19.482], [0.531, 7.688, 12.114], [2.512, 10.028, 13.973], [2.937, 6.837, 14.759], [3.221, 4.985, 18.275], [9.942, 3.458, 12.738], [7.073, 2.652, 11.486], [4.796, 4.258, 14.376], [7.725, 8.434, 15.401], [5.805, 7.296, 16.888], [10.319, 6.968, 18.4], [2.451, 8.107, 18.276], [1.602, 0.112, 17.771], [10.302, 0.905, 12.451], [9.293, 2.704, 17.187], [4.824, 6.272, 13.922]]}, "notes_on_the_results": {"known_limit": "Where our DFT code holds a lanthanide's 4f shell in the core, it uses pslibrary's PAW files with an added f projector. That projector was set by agreement with VASP, so a repeat in VASP isn't wholly independent. "}, "run_times": ["melt and quench of 2 cells with the learned potential PET-MAD, 64 runs (163 atoms): 2,611 to 8,496 s each on 4 vCPUs (AMD EPYC, Intel Xeon).", "r²SCAN relaxation in our DFT code, 128 runs (163 atoms): 133 to 1,072 s each on 16 vCPUs (AMD EPYC, Intel Xeon).", "HSE06 single point in our DFT code, 4 runs (163 atoms): 507 to 1,267 s each on 16 vCPUs (AMD EPYC, Intel Xeon)."]}